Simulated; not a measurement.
{"formula": "Zr2Pd2AlBi", "space_group": "I-42d", "property": "relaxed structure and formation energy", "method": {"name": "r²SCAN", "program": "dft", "known_error": "On alloys and other crystals with few anions or none in our tests, it missed measured formation enthalpies by 0.05 eV per atom and volumes by 1.5% on average. Its competing phases and elements may have used one too. Put on one zero, their energies agreed within 0.13 meV per atom in nine of ten, but about one magnetic run in fifty ended in another state."}, "notes": ["A learned potential took the relaxation's first steps, and DFT finished it. No distortion of lower symmetry was looked for, except any that an order of spins or orbitals brings, so the crystal may be unstable against one.", "The values with spin–orbit coupling rest on a further run, with no atom moved. All the others leave it out. In our tests on four compounds of Pb, formation energies lay 0.12 eV per atom below measured enthalpies on average without the coupling, and 0.03 below with it.", "The hull is built from a list of measured and predicted phases of these elements, in the same method. Most of those were relaxed by a learned potential and then loosely by DFT, which in a few left the potential's cell as it was.", "In our tests the cohesive energies of 22 transition metals missed by 0.4 eV per atom on average, and a compound carries its elements' errors in proportion.", "Without spin–orbit coupling, which lowers free atoms of Tl, Pb, Bi and Po, the cohesive energy is too high.", "Our list of phases has no other structure of this formula, so none was compared.", "In an intermetallic compound, boride, carbide or silicide of a transition metal, the gap in r²SCAN can be too wide as well as too narrow."], "caution": "Some of these results are doubtful; see the notes after them.", "structure": {"cell": {"a": 6.343, "c": 12.669}, "sites": [["Zr", "8c", 0, 0, 0.2448], ["Pd", "8d", 0.2329, 0.25, 0.125], ["Al", "4a", 0, 0, 0], ["Bi", "4b", 0, 0, 0.5]], "relaxed_in": "r²SCAN", "before_relaxation": {"source": "a calculated one from the Open Quantum Materials Database", "space_group": "I-42d", "cell": {"a": 6.354, "c": 12.696}, "sites": [["Zr", "8c", 0, 0, 0.2456], ["Pd", "8d", 0.2328, 0.25, 0.125], ["Al", "4a", 0, 0, 0], ["Bi", "4b", 0, 0, 0.5]]}}, "values": {"formation_energy_eV_per_atom": -0.716, "energy_above_hull_meV_per_atom": 13, "cohesive_energy_eV_per_atom": 4.96, "band_gap_eV": 0.61, "gap_is_direct": true, "least_direct_gap_eV": 0.61, "density_g_per_cm3": 8.23, "volume_Å3_per_atom": 21.24, "magnetic_order": "none", "formation_energy_with_spin_orbit_eV_per_atom": -0.695, "band_gap_with_spin_orbit_eV": 0.58, "least_direct_gap_with_spin_orbit_eV": 0.58, "dimensions_of_bonding": 3, "is_polar": false, "nearest_neighbours_Å": {"Zr–Pd": 2.65, "Pd–Al": 2.68, "Pd–Bi": 2.81}, "neighbours": {"Zr": "4 Pd (2 at 2.65 and 2 at 2.85 Å), 3 Al (1 at 3.10 and 2 at 3.17 Å) and 3 Bi (2 at 3.17 and 1 at 3.23 Å)", "Pd": "4 Zr (2 at 2.65 and 2 at 2.85 Å), 2 Al at 2.68 Å and 2 Bi at 2.81 Å", "Al": "4 Pd at 2.68 Å and 6 Zr (2 at 3.10 and 4 at 3.17 Å)", "Bi": "4 Pd at 2.81 Å and 6 Zr (4 at 3.17 and 2 at 3.23 Å)"}, "lowest_mixture_of_other_formulas": [{"formula": "Pd2ZrAl", "space_group": "P6_3/mmc", "share_of_atoms": 0.667, "formation_energy_eV_per_atom": -0.855, "structure_is_from": "OQMD"}, {"formula": "ZrBi", "space_group": "Cmcm", "share_of_atoms": 0.333, "formation_energy_eV_per_atom": -0.477, "structure_is_from": "the Materials Project"}], "energy_above_that_mixture_meV_per_atom": 13}, "notes_on_the_results": {"notes": ["With a gap as narrow as this crystal's, r²SCAN can put the wrong valley lowest, as it does in Ge.", "The formation energy is relative to ω-Zr (lower in r²SCAN than its usual form), fcc Pd (ferromagnetic in r²SCAN, unlike the real metal; the moments lower it by about 10 meV per atom), fcc Al and rhombohedral Bi.", "No moments survive from a start with parallel spins.", "The band gap is direct, at Γ.", "Spin–orbit coupling changes the gap little, and narrows the direct gaps little on average, so the bands are taken not to be inverted by it."]}, "run_times": {"relaxation_and_ground_state": ["The learned potential PET-MAD, first guess at the structure, which DFT may not use (12 atoms): 13 s on 4 vCPUs (AMD EPYC).", "r²SCAN single point, 4 runs (12 atoms): from 11 s (75 k-points) to 21 s (6×6×6 k-mesh) on 4 vCPUs (AMD EPYC), summing to 65 s.", "r²SCAN relaxation (12 atoms, 75 k-points, 5 steps): 22 s on 4 vCPUs (AMD EPYC).", "r²SCAN single point with band energies (12 atoms, 5×5×5 k-mesh, bands at 61 k-points): 14 s on 16 vCPUs (AMD EPYC).", "r²SCAN single point with band energies, 2 runs (12 atoms, 5×5×5 k-mesh): 19 s (bands at 13 k-points) and 19 s (bands at 10 k-points) on 4 vCPUs (AMD EPYC).", "r²SCAN+SOC single point with band energies, 2 runs (12 atoms, 75 k-points): 23 s (with a search for the band edges over many further k-points) and 24 s (bands at 10 k-points) on 16 vCPUs (AMD EPYC).", "Together these used 25 vCPU-minutes."]}}